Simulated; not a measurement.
{"formula": "Ni6Zn2CN", "space_group": "P4/mmm", "property": "optical response and colour of a metal", "method": {"name": "r²SCAN", "program": "our DFT code", "known_error": "In our tests on 21 metals, its reflectance near 633 nm missed the measured one by 4 percentage points in the median, but by 19 to 28 in copper, TiN and AuAl₂, and in an earlier test by 38 in VN."}, "notes": ["The spectrum is that of independent particles, without local fields or spin–orbit coupling. The free electrons' damping isn't calculated, but taken as 0.1 eV. The transitions between bands are smeared by 0.1 eV, and their lifetimes, which would smooth peaks and dips, are left out.", "A reflectance is a flat surface's at normal incidence, and the colour is that of its mirror reflection in daylight. They and ε are means over polarisations. The film is free-standing and has that mean ε, and the sunlight is AM1.5G. The sphere is far smaller than the wavelength, and a value for a range is a mean over photon energy. The dip is the lowest clear local minimum from 390 to 750 nm, and its place is only rough.", "The lowest plasmon is taken as the first energy at which ε₁ rises through zero with an ε₂ under 2, or under 5 if that zero is sharp. The strongest peak of energy loss can lie far higher. Over 8 eV ε₁ often grazes zero, so the plasmon can be many eV wide, and another zero could have counted. Its energy hasn't been tested against measurement."], "structure": {"cell": {"a": 3.728, "c": 7.458}, "sites": [["Ni", "2e", 0, 0.5, 0.5], ["Ni", "2f", 0, 0.5, 0], ["Ni", "2g", 0, 0, 0.2486], ["Zn", "2h", 0.5, 0.5, 0.2484], ["C", "1a", 0, 0, 0], ["N", "1b", 0, 0, 0.5]], "relaxed_in": "r²SCAN", "starting_structure": "a calculated one, made by putting other elements into a structure from the Materials Project or the Crystallography Open Database and relaxing it with the learned potential PET-OMat"}, "values": {"unscreened_plasma_energy_of_free_electrons_eV": 3.23, "least_unscreened_plasma_energy_over_polarisations_eV": 2.92, "polarisation_of_plasmon_and_onset": "across c", "lowest_plasmon_eV": 15.97, "interband_onset_eV": null, "reflectance_percent": {"450 nm": 34, "550 nm": 47, "633 nm": 46, "650 nm": 46}, "permittivity_at_633_nm": {"ε1": 1.5, "ε2": 14}, "dip_in_reflectance": {"wavelength_nm": 420, "reflectance_percent": 26}, "interband_ε2": {"0.5 eV": 82, "0.75 eV": 43, "1 eV": 19, "1.25 eV": 15, "1.5 eV": 12, "2 eV": 14, "3 eV": 6.1, "5 eV": 9.8}, "colour_CIELAB": {"L*": 74, "a*": -6, "b*": 14, "C*": 15}, "sunlight_absorbed_by_an_opaque_piece_percent": 48, "daylight_through_a_10_nm_film_percent": 33, "width_of_hyperbolic_range_eV": 0.0, "absorption_of_a_small_sphere_in_water_um2_per_um3": {"400 to 700 nm": 20, "700 to 1350 nm": 8.9}, "mean_interband_ε2_from_800_to_2500_nm": 29}, "ground_state": {"method": "r²SCAN", "program": "our DFT code", "energy_above_hull_meV_per_atom": 50, "magnetic_order": "none"}, "repeats": [{"of": "a metal's optical spectrum", "report": ["Where the record gives no value, any figure that this repeat has for it isn't a value either.", "Optical spectrum by independent particles, in VASP with r²SCAN, on the structure that r²SCAN relaxed in our DFT code, without local fields or spin–orbit coupling. It takes from our DFT code what the highest bands add to ε₁. The free electrons' damping isn't calculated, but taken as 0.1 eV. VASP smears the transitions by 0.25 eV, against 0.1 in our DFT code, so more of the lowest ones' absorption can show at 0.5 eV.", "The free electrons' plasma energy is 3.29 eV (3.4 across c and 3.0 along c). The plasmon is given for light polarised across c, where the crystal conducts best. That polarisation's ε₁ first rises through zero at 1.57 eV, but with an ε₂ of 12 that is too damped to count as a plasmon. The lowest zero that is sharp, or has little loss, is the plasmon at 15.97 eV.", "The transitions between bands give a mean ε₂ of 75 at 0.5 eV, 23 at 1 eV, 14 at 2 eV, 7.2 at 3 eV and 10 at 5 eV. Up to 8 eV, it has peaks of 11 at 3.5 eV and 11 at 5.3 eV. For light polarised across c, their ε₂ is already over 1 at 0.3 eV, the lowest energy that is looked at, so no onset is given. A clear window, in which it stays under 1 just above the plasmon, is looked for only where the plasmon lies under 5 eV.", "At 633 nm (1.96 eV) the mean ε is 2.0 + 14i, which carries no surface plasmon at this wavelength, so that the quality −ε₁/ε₂ counts as 0, and a flat surface reflects 45%, as a mean over polarisations. By axis it reflects 43% across c and 50% along c, a contrast of 8 points by the unrounded values.", "It reflects 33% at 450 nm, 46% at 550 nm and 45% at 650 nm, with a dip to 30% at 425 nm. In daylight that is a lightness L* of 73, with a* = −5 (red is positive and green negative) and b* = 12 (yellow is positive and blue negative), for a chroma of 13.", "An opaque piece absorbs 49% of sunlight (AM1.5G), and a free film 10 nm thick, with its ε averaged over directions, would pass 34% of daylight.", "A sphere of it in water, far smaller than the wavelength, has a cross-section for absorption, in μm² for each μm³, of 19 from 400 to 700 nm and 8.6 from 700 to 1350 nm, as means over photon energy. Between 0.5 and 5 eV its most prominent peak is at 2.68 eV, where it is 27 and ε is 1.2 + 6.7i for the polarisation that absorbs most. By 5 eV it has risen further, to 39. The sphere's plasmon needs ε₁ near −3.5 and a small ε₂.", "From 800 to 2500 nm the transitions between bands give a mean ε₂ of 31. Within that range their ε₂ is 75 at 0.5 eV, 45 at 0.75 eV, 23 at 1 eV, 15 at 1.25 eV and 13 at 1.5 eV.", "From 1.98 eV to 2.57 eV, ε₁ is negative for one polarisation and positive for another, and that is the widest of several such stretches. But to count as hyperbolic it has to be larger in size than ε₂ in both, and no such range is 0.05 eV wide. Within that stretch it comes nearest at 2.24 eV, where ε is 2.0 + 13i across c and −1.9 + 12i along c.", "These values are from the mean of the spectra on several k-meshes, whose plasma energies are 3.3, 3.3 and 3.3 eV."]}], "notes_on_the_results": {"notes": ["The free electrons' plasma energy is 3.23 eV (3.4 across c and 2.9 along c). The plasmon is given for light polarised across c, where the crystal conducts best. That polarisation's ε₁ first rises through zero at 1.51 eV, but with an ε₂ of 12 that is too damped to count as a plasmon. The lowest zero that is sharp, or has little loss, is the plasmon at 15.97 eV.", "Up to 8 eV, the mean ε₂ of the transitions between bands has local peaks of 11 at 3.4 eV and 11 at 5.4 eV. For light polarised across c, the ε₂ of the transitions between bands is already over 1 at 0.3 eV, the lowest energy that is looked at, so no onset is given. A clear window, in which it stays under 1 just above the plasmon, is looked for only where the plasmon lies under 5 eV.", "At 633 nm, by axis, ε is 3.0 + 12i across c and −1.4 + 18i along c. Depending on the polarisation, it reflects 42% across c and 54% along c, a contrast of 12 points.", "Between 0.5 and 5 eV, a small sphere of it in water absorbs with its most prominent peak at 2.75 eV, where its cross-section for each volume is 31 μm² per μm³ and ε is 0.30 + 7.7i for the polarisation that absorbs most. By 5 eV that cross-section has risen further, to 39. The sphere's plasmon needs ε₁ near −3.5 and a small ε₂.", "From 1.91 eV to 2.40 eV, ε₁ is negative for one polarisation and positive for another. But to count as hyperbolic it has to be larger in size than ε₂ in both, and no such range is 0.05 eV wide. Within that stretch it comes nearest at 2.14 eV, where ε is 3.1 + 13i across c and −3.2 + 14i along c."]}, "run_times": {"this_property": ["Our DFT code, r²SCAN single point with independent-particle optics (10 atoms, 512 k-points, 138 bands, k·p interpolation between the k-points): 92 s on 4 vCPUs (AMD EPYC)."]}}